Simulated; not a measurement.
{"formula": "C24H12I4N2", "space_group": "P-1", "property": "electric field gradients and quadrupole couplings", "method": {"name": "r²SCAN+rVV10", "program": "dft", "known_error": "In our tests on 74 crystals, 83 quadrupole couplings of various elements lay typically 10% from the measured ones, and within 25% four times in five, though small ones can be far off."}, "notes": ["The gradients are for atoms at rest. Vzz is the tensor's principal value of largest size. A coupling is the size of eQVzz/h, for the isotope's tabulated quadrupole moment Q (Stone, IAEA, INDC(NDS)-0833, 2021). A site's number counts its element's sites in the structure's order.", "Spin–orbit coupling is left out, which can move the gradients at and beside I. In our tests it moved some heavy elements' by next to nothing, and Bi's in Bi₂Se₃ by over half.", "Our tests had no ²H, and no ¹⁴N in a molecule. Where water or a CH₃, NH₃ or NH₄ group turns, a measured coupling is an average, and can be far smaller.", "The remaining notes are on the crystal's structure and ground state.", "In a crystal of molecules, the gap in r²SCAN+rVV10 was typically 35 to 45% narrower than by G₀W₀ in our tests."], "caution": "Some of these results are doubtful; see the notes after them.", "values": {"sites": {"C1": {"Vzz_1e21_V_per_m2": -1.56, "asymmetry": 0.06}, "C2": {"Vzz_1e21_V_per_m2": -2.23, "asymmetry": 0.11}, "C3": {"Vzz_1e21_V_per_m2": 3.59, "asymmetry": 0.03}, "C4": {"Vzz_1e21_V_per_m2": -1.71, "asymmetry": 1.0}, "C5": {"Vzz_1e21_V_per_m2": 2.78, "asymmetry": 0.1}, "C6": {"Vzz_1e21_V_per_m2": 2.92, "asymmetry": 0.3}, "C7": {"Vzz_1e21_V_per_m2": 2.99, "asymmetry": 0.44}, "C8": {"Vzz_1e21_V_per_m2": 3.16, "asymmetry": 0.16}, "C9": {"Vzz_1e21_V_per_m2": -2.39, "asymmetry": 0.93}, "C10": {"Vzz_1e21_V_per_m2": 3.32, "asymmetry": 0.11}, "C11": {"Vzz_1e21_V_per_m2": 2.89, "asymmetry": 0.28}, "C12": {"Vzz_1e21_V_per_m2": 2.36, "asymmetry": 0.48}, "H1": {"Vzz_1e21_V_per_m2": 2.82, "asymmetry": 0.06, "isotope": "2H", "quadrupole_coupling_size_MHz": 0.195, "highest_NQR_line_MHz": 0.149}, "H2": {"Vzz_1e21_V_per_m2": 2.83, "asymmetry": 0.07, "isotope": "2H", "quadrupole_coupling_size_MHz": 0.195, "highest_NQR_line_MHz": 0.15}, "H3": {"Vzz_1e21_V_per_m2": 2.75, "asymmetry": 0.07, "isotope": "2H", "quadrupole_coupling_size_MHz": 0.19, "highest_NQR_line_MHz": 0.146}, "H4": {"Vzz_1e21_V_per_m2": 2.86, "asymmetry": 0.06, "isotope": "2H", "quadrupole_coupling_size_MHz": 0.198, "highest_NQR_line_MHz": 0.151}, "H5": {"Vzz_1e21_V_per_m2": 2.85, "asymmetry": 0.06, "isotope": "2H", "quadrupole_coupling_size_MHz": 0.197, "highest_NQR_line_MHz": 0.15}, "H6": {"Vzz_1e21_V_per_m2": 2.87, "asymmetry": 0.06, "isotope": "2H", "quadrupole_coupling_size_MHz": 0.198, "highest_NQR_line_MHz": 0.152}, "N": {"Vzz_1e21_V_per_m2": -8.1, "asymmetry": 0.21, "isotope": "14N", "quadrupole_coupling_size_MHz": 4.01, "highest_NQR_line_MHz": 3.22}, "I1": {"Vzz_1e21_V_per_m2": 117, "asymmetry": 0.12, "Vzz_axis": "towards a neighbouring C", "isotope": "127I", "quadrupole_coupling_size_MHz": 1947, "highest_NQR_line_MHz": 583}, "I2": {"Vzz_1e21_V_per_m2": 128, "asymmetry": 0.15, "Vzz_axis": "towards a neighbouring C", "isotope": "127I", "quadrupole_coupling_size_MHz": 2122, "highest_NQR_line_MHz": 634}}}, "structure": {"cell": {"a": 6.74, "b": 9.063, "c": 10.063, "alpha": 97.2, "beta": 106.11, "gamma": 93.8}, "sites": [["C", "2i", 0.0383, 0.0665, 0.4899], ["C", "2i", 0.1039, 0.1882, 0.4706], ["C", "2i", 0.1545, 0.3604, 0.3126], ["C", "2i", 0.1667, 0.3303, 0.4461], ["C", "2i", 0.2132, 0.5058, 0.2932], ["C", "2i", 0.2128, 0.5424, 0.1606], ["C", "2i", 0.2403, 0.4502, 0.5594], ["C", "2i", 0.2726, 0.6861, 0.1471], ["C", "2i", 0.2792, 0.6194, 0.4128], ["C", "2i", 0.3339, 0.7988, 0.2653], ["C", "2i", 0.3371, 0.7664, 0.3957], ["C", "2i", 0.4587, 0.0612, 0.0193], ["H", "2i", 0.1004, 0.2722, 0.2235], ["H", "2i", 0.1672, 0.4544, 0.071], ["H", "2i", 0.2546, 0.4285, 0.6654], ["H", "2i", 0.2736, 0.7139, 0.0456], ["H", "2i", 0.381, 0.9118, 0.2529], ["H", "2i", 0.3856, 0.8519, 0.4871], ["N", "2i", 0.2915, 0.5873, 0.5436], ["I", "2i", 0.1814, 0.1234, 0.8915], ["I", "2i", 0.4208, 0.7913, 0.7889]], "relaxed_in": "r²SCAN+rVV10", "starting_structure": "a measured one from the Crystallography Open Database"}, "ground_state": {"method": "r²SCAN+rVV10", "program": "dft", "energy_above_hull_meV_per_atom": 388, "magnetic_order": "none"}, "notes_on_the_results": {"notes": ["By Löwdin's projections, I1's p orbital along the axis of Vzz holds 1.06 electrons, and the two across it 1.94 each on average; I2's p orbital along the axis of Vzz holds 1.00 electrons, and the two across it 1.93 each on average. These counts move charge from anions to cations, so they compare only between sites with like neighbours, and to about 0.03 electron. In our tests such counts followed large changes of a gradient, but not always those of about 10%.", "Where the asymmetry is near 1, Vzz's sign and axis say little."]}, "run_times": {"this_property": ["r²SCAN+rVV10 single point with electric field gradients (42 atoms, 72 k-points): 29 s on 16 vCPUs (Intel Xeon).", "r²SCAN+rVV10 single point (42 atoms, 72 k-points): 52 s on 16 vCPUs (Intel Xeon).", "Together these used 22 vCPU-minutes."]}}